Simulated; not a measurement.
{"kind": "a ferroelectric domain wall in a random alloy", "material": "Hf₀.₃₇₅Zr₀.₆₂₅O₂", "phase": "the polar orthorhombic phase (Pca2₁), with its long axis a, its polar and spacer layers of oxygen stacked along b, and its polar axis c. Its non-polar parent is taken as the cubic fluorite", "condition": "on its own relaxed lattice", "wall": "180° wall on (010), with the tetragonal pattern kept and the polar layers in register", "domains": "B is A under the operation (−a,b,−c) about a cation's site of the cubic fluorite. The tetragonal pattern is the oxygen columns' alternating shift along a.", "route": "As the wall moves, each oxygen stays within its own tetrahedron of cations.", "method": "Plane-wave PAW DFT at 0 K, with no applied field and no zero-point energy, in the DFT code, whose builds are named with the runs below. The main method is r²SCAN+rVV10, on whose forces the structures were relaxed. The periodic cell has 216 sites and two walls, and is 45 Å long. It holds one random arrangement (number 2), with the guests spread evenly over the planes, and its lattice is the single domain's, relaxed in the host's shape. The wall's energy is the mean of four walls, from two cells in which the domains have changed places, so that the alloy's local preference for either domain cancels. One wall was then put at four places, 5.0 Å apart, which climbing elastic bands join. The learned potential PET-MAD proposed starts and steps. It relaxed 6 shaken copies of each single domain, 11 of each place of the wall and several starting paths for each band, and DFT tried the lowest. A copy of a single domain in which a row had reversed wasn't counted, though in a rich alloy one can be lower. The values in r²SCAN, PBEsol, LDA and HSE06 are single points on the main method's structures, stretched as each one's lattice of the pure host is, which tend to agree better than separate relaxations would. At this wall the LDA can favour the form halfway through a step, where it usually has no point. So its barriers, which count from a band's ends, can lie far under its highest climbs, as they did by 21 to 69% in three alloys that are rich in Zr. In a rich alloy the pure host's stretch leaves the other methods under stress. The DFT code's energies are on a shifted 2×2×1 k-mesh, at a cutoff of 540 eV (510 in HSE06). Its search for lower electronic states was on for each of those points, which were closed shells, without spin. No mean is given in the LDA.", "numerical_checks": "One arrangement in a small cell is only a sample. Along one series of AlScN the wall's energy strayed from a smooth trend by up to about 20%. Barriers hold only for the cell that is named, since in AlN eight lone defects' effects on one changed by 100% of their mean size, on average, in a cell of twice the area.", "series": ["The 180° wall on (010), with the tetragonal pattern kept and the polar layers in register, moving so that each oxygen stays within its own tetrahedron of cations, in HfO₂ alloyed with Zr, in arrangement 2, changing the share of its Hf that is replaced", "The 180° wall on (010), with the tetragonal pattern kept and the polar layers in register, moving so that each oxygen stays within its own tetrahedron of cations, in HfO₂ with about 62% of its Hf replaced, in arrangement 2, changing the guests"], "lab_check": "No measured wall energy, barrier or binding energy was found for HfO₂ or ZrO₂, so these values are unchecked. Of the first twelve 180° walls calculated in Hf₀.₅Zr₀.₅O₂, the main method's lowest is the one that is locally Pbca, which is the one that has been imaged (PMC8814215). That is a weak test, since earlier calculations agree. A preprint's line scans find more La at two of HfO₂'s walls than in the domains (arXiv:2603.15041), and our mark, set beforehand, was that La paired with a vacancy binds by over 0.05 eV at more than half of the walls. It does so at four of the six that were calculated, one of them by only 0.07 eV, and the other two give no binding, since the vacancy hops. That too is weak, as it tests only a sign, and our rule for telling a hop was settled after those runs.", "wall_energy_mJ_per_m2": {"r²SCAN+rVV10": 363, "r²SCAN": 331, "PBEsol": 342, "HSE06": 317}, "mean_barrier_of_the_three_steps_in_both_directions_mJ_per_m2": {"r²SCAN+rVV10": 32, "r²SCAN": 34, "PBEsol": 31, "HSE06": 34}, "frame": "The wall lies in the xy plane, with the domain A above it and B below, and a step moves it upwards, so that B grows. From the non-polar parent, A's cations are shifted against its anions towards +x, and B's towards −x, and at a 90° wall both towards +z as well. A row is a line of atoms along x.", "steps": [{"band": 1, "cations_beside_the_oxygens_that_move": {"Zr": 5, "Hf": 3}, "barrier_upwards_and_downwards_eV": {"r²SCAN+rVV10": [0.111], "r²SCAN": [0.122, 0.11], "PBEsol": [0.107, 0.096], "HSE06": [0.119, 0.11]}}, {"band": 2, "cations_beside_the_oxygens_that_move": {"Hf": 3, "Zr": 5}, "barrier_upwards_and_downwards_eV": {"r²SCAN+rVV10": [0.122, 0.094], "r²SCAN": [0.129, 0.104], "PBEsol": [0.114, 0.092], "HSE06": [0.119, 0.106]}}, {"band": 3, "cations_beside_the_oxygens_that_move": {"Zr": 5, "Hf": 3}, "barrier_upwards_and_downwards_eV": {"r²SCAN+rVV10": [0.076, 0.133], "r²SCAN": [0.088, 0.138], "PBEsol": [0.078, 0.121], "HSE06": [0.096, 0.125]}}], "in_r²SCAN+rVV10": {"lattice_Å": {"a": 5.255, "b": 5.045, "c": 5.068}, "shift_between_the_domains_as_a_share_of_the_pure_host's": 0.996, "wall's_area_in_the_cell_Å2": 53.3, "pure_host's_wall_energy_mJ_per_m2": 420, "bonds_and_charges": {"about": "An ion's neighbours are the counter-ions within 1.27 times the mean of its three shortest bonds.", "in_a_single_domain": {"O": {"least_and_most_Bader_charge": [-1.37, -1.34]}, "Hf": {"ions_by_number_of_neighbours": {"7": 27}, "shortest_mean_longest_bond_Å": [2.026, 2.146, 2.244], "least_and_most_Bader_charge": [2.73, 2.73]}, "Zr": {"ions_by_number_of_neighbours": {"7": 45}, "shortest_mean_longest_bond_Å": [2.029, 2.159, 2.26], "least_and_most_Bader_charge": [2.69, 2.69]}}, "within_2.9_Å_of_the_walls": {"O": {"least_and_most_Bader_charge": [-1.38, -1.32]}, "Hf": {"ions_by_number_of_neighbours": {"7": 6}, "shortest_mean_longest_bond_Å": [2.018, 2.163, 2.42], "least_and_most_Bader_charge": [2.73, 2.74]}, "Zr": {"ions_by_number_of_neighbours": {"7": 10}, "shortest_mean_longest_bond_Å": [2.025, 2.176, 2.447], "least_and_most_Bader_charge": [2.69, 2.7]}}}}, "gap_on_the_k-mesh,_which_misses_Γ,_in_a_single_domain_and_with_the_walls_eV": {"r²SCAN+rVV10": [4.7, 4.54], "HSE06": [5.8, 5.65]}, "structure_in_r²SCAN+rVV10": {"about": "The atoms within 2.9 Å of the plane where the domains were joined, in Å.", "cell": [[5.068, 5.255, 0.0], [-5.068, 5.255, 0.0], [-0.006, 0.017, 45.587]], "atoms": ["O 1.683 1.827 -2.805", "O -0.833 6.021 -2.803", "O 1.755 4.500 -2.277", "O 4.307 3.357 -2.245", "O 1.730 7.103 -2.830", "O -0.842 0.749 -2.833", "O -3.297 4.490 -2.250", "O -0.773 3.349 -2.247", "Zr 0.060 -0.076 -1.217", "Zr 2.590 2.702 -1.216", "Hf 0.067 5.143 -1.225", "Hf -2.490 2.708 -1.203", "O 1.249 1.154 0.016", "O -1.278 6.729 0.016", "O 1.248 3.698 0.001", "O 3.784 4.194 0.007", "O 1.264 6.400 -0.053", "O -1.282 1.501 0.022", "O -3.814 3.695 0.016", "O -1.281 4.179 0.001", "Hf -0.080 2.726 1.236", "Zr -2.604 5.185 1.231", "Zr -0.095 7.970 1.242", "Zr 2.454 5.200 1.226", "O 0.840 1.869 2.822", "O -1.698 6.065 2.829", "O 0.728 4.529 2.246", "O 3.278 3.395 2.287", "O 0.862 7.110 2.811", "O -1.707 0.794 2.833", "O -4.315 4.523 2.272", "O -1.767 3.386 2.287"]}, "run_times": ["r²SCAN+rVV10 relaxation of the unit cell, with starts or steps proposed by the learned potential PET-MAD, and its Berry phases (12 atoms): 73 s on 8 vCPUs (AMD EPYC).", "r²SCAN+rVV10 relaxations and elastic bands of a clean wall in the DFT code, with starts or steps proposed by the learned potential PET-MAD (108 atoms): 2,751 s on 8 vCPUs (AMD EPYC).", "r²SCAN+rVV10 single points, with a search for lower electronic states (108 atoms): 905 s on 8 vCPUs (AMD EPYC).", "r²SCAN+rVV10 relaxations of the alloy's two single domains, in the DFT code, with starts or steps proposed by the learned potential PET-MAD (216 atoms): 409 s on 16 vCPUs (AMD EPYC).", "r²SCAN+rVV10 relaxations of the alloy with the wall at one place, in the DFT code, with starts or steps proposed by the learned potential PET-MAD, 5 runs (216 atoms): 366 to 2,619 s each on 16 vCPUs (AMD EPYC, Intel Xeon).", "r²SCAN+rVV10 elastic bands of one step of the wall, in the DFT code, with starts or steps proposed by the learned potential PET-MAD, 3 runs (216 atoms): 2,081 to 2,705 s each on 16 vCPUs (AMD EPYC, Intel Xeon).", "r²SCAN+rVV10 single points, with a search for lower electronic states (216 atoms): 5,407 s on 16 vCPUs (AMD EPYC 9755).", "r²SCAN relaxation of the unit cell, with starts or steps proposed by the learned potential PET-MAD, and its Berry phases (12 atoms): 61 s on 8 vCPUs (AMD EPYC).", "r²SCAN single points, with a search for lower electronic states (216 atoms): 2,100 s on 16 vCPUs (AMD EPYC).", "PBEsol relaxation of the unit cell, with starts or steps proposed by the learned potential PET-MAD, and its Berry phases (12 atoms): 63 s on 8 vCPUs (AMD EPYC).", "PBEsol single points, with a search for lower electronic states (216 atoms): 563 s on 16 vCPUs (AMD EPYC).", "LDA relaxation of the unit cell, with starts or steps proposed by the learned potential PET-MAD, and its Berry phases (12 atoms): 55 s on 8 vCPUs (AMD EPYC).", "LDA single points, with a search for lower electronic states (216 atoms): 909 s on 16 vCPUs (Intel Xeon).", "HSE06 relaxation of the unit cell, with starts or steps proposed by the learned potential PET-MAD (12 atoms): 63 s on 8 vCPUs (AMD EPYC).", "HSE06 single points, with a search for lower electronic states (216 atoms): 288 s on one H100."]}